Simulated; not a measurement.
{"molecule": "Co(CO)2(NO)(thf)", "what": "The cross section and rate for the ionisation of dicarbonyl(nitrosyl)(tetrahydrofuran)cobalt by electrons, with its polarisability, in the gas", "formula": "C6H8CoNO4", "ligands": {"CO": "carbonyl", "NO": "nitrosyl", "thf": "tetrahydrofuran"}, "about": "Each species is calculated as one molecule in vacuum, in its lowest form found. Molecules are chosen to fill series, and some have never been made.", "series": ["The ions of Co(CO)2(NO)L (L neutral), in the gas"], "method": {"structure": "The lowest form found of the neutral, a singlet, from starts that the learned potential OrbMol-v2 proposed. It was relaxed in ωB97X-D3(BJ), in PySCF.", "cross_section": "The binary-encounter-Bethe (BEB) model of Kim and Rudd (Phys. Rev. A 50, 3954), a formula with no fitted constant, on the binding and kinetic energies of Hartree–Fock orbitals from PySCF 2.15.1. Those are in def2-TZVP. The level with the largest share (62%) of the orbital that ωB97X-D3(BJ)'s ion lacks is moved to ωB97M-V's vertical ionisation energy, as is any that lies above that, and the others keep Hartree–Fock's energies, which are often too deep. The rates depend strongly on those levels, so they're rougher than the peak. It's the total over all the ions that a collision gives, but leaves out excitation followed by autoionisation. Orbitals of like energies are listed together. Atoms beyond Ne have that basis uncontracted, and SBKJC core potentials, after Huo and Kim (Chem. Phys. Lett. 319, 576). Ionisation from those cores is left out.", "on_G₀W₀'s_levels": "The same sum, on ωB97X-D3(BJ)'s orbitals in that basis, with their binding energies from PySCF's G₀W₀ (density-fitted, by analytic continuation), and with no level moved. Each estimates a band of the photoelectron spectrum, without spin–orbit coupling, though beyond about 20 eV a real band often breaks up into satellites. Levels that DFT puts deeper than 40 eV only keep DFT's energies, and are marked so. A level's make-up is Löwdin's, in the free atoms' orbitals. Each spin has levels of its own, which only roughly stand for the ion's multiplets.", "dipole_and_polarisability": "ωB97M-V without its VV10 term, in PySCF, with all electrons in x2c-TZVPPall and diffuse functions. The polarisability is the electronic part alone, from the dipole in small static fields."}, "checks_against_measurements": ["On 1 measured peak cross section of a transition metal's compound, BEB on Hartree–Fock's levels is off by 0.30 Å² (2.0%), but that is too few to judge. BEB on G₀W₀'s levels is off by 9.7%.", "The rates, and the cross sections away from the peak, aren't checked.", "On 23 measured first photoelectron bands of transition metals' compounds (mostly closed shells), G₀W₀ is off by a mean of 0.25 eV (2.6%) and at most 0.7 eV, which passes the limit of 5% that was set beforehand. Their deeper levels aren't checked.", "On 16 measured polarisabilities (of hydrides, halides, three metallocenes and OsO4), ωB97M-V is off by a mean of 0.31 Å³ (3.6%), which passes the limit of 6% that was set beforehand, as do its trends. It had no case like this one, so this counts as unchecked."], "doubts": ["Some of these results are doubtful; see the notes after them."], "vertical_ionisation_energy_eV": {"ωB97M-V": 7.1, "PBE0-D3(BJ)": 7.23, "r²SCAN-D4": 7.43, "B2GP-PLYP-D3(BJ)": 7.79}, "Hartree–Fock_orbitals_[binding_eV,kinetic_eV,electrons]": [[7.8, 105.0, 1], [9.1, 88.4, 1], [9.2, 70.6, 1, "moved to the ionisation energy"], [10.4, 123.2, 1], [12.3, 147.6, 1], [12.5, 82.1, 1], [12.6, 66.4, 1], [12.9, 55.7, 1], [13.1, 81.8, 1], [13.2, 130.7, 1], [13.5, 31.0, 2], [13.8, 67.3, 1], [13.9, 37.7, 1], [14.0, 79.3, 1], [14.3, 36.0, 1], [14.3, 40.9, 1], [14.4, 70.5, 1], [14.9, 46.9, 1], [15.9, 36.6, 1], [15.9, 116.3, 2], [16.1, 98.7, 1], [16.7, 94.4, 1], [16.9, 44.7, 2], [16.9, 60.4, 2], [17.1, 54.0, 1], [17.5, 83.1, 2], [17.8, 53.8, 5], [17.8, 63.6, 1], [18.1, 111.5, 1], [18.2, 56.2, 3], [18.6, 50.4, 1], [19.3, 104.8, 2], [19.5, 32.0, 1], [19.6, 70.8, 1], [19.8, 38.5, 1], [19.9, 56.1, 1], [21.9, 79.5, 2], [22.3, 69.1, 3], [22.7, 38.7, 2], [23.3, 40.9, 2], [26.0, 72.7, 1], [27.9, 40.0, 2], [29.5, 40.1, 2], [38.7, 68.3, 3], [41.1, 77.5, 5], [76.2, 113.3, 3], [85.2, 116.2, 3], [120.1, 60.0, 1], [127.7, 60.9, 1], [307.8, 436.0, 12], [424.1, 602.0, 2], [561.2, 794.4, 8]], "BEB_cross_section_Å²": {"8 eV": 0.0824, "10 eV": 0.389, "12 eV": 0.753, "15 eV": 1.71, "20 eV": 4.69, "30 eV": 11.0, "50 eV": 17.6, "70 eV": 20.0, "100 eV": 20.7, "200 eV": 18.1, "500 eV": 11.5, "1000 eV": 7.24}, "its_peak": {"eV": 98, "Å²": 20.7}, "BEB_rate_coefficient_for_Maxwellian_electrons_m³_per_s": {"kT = 2 eV": {"value": 4.9e-16, "with_the_methods'_highest_and_lowest_ionisation_energies": [4e-16, 4.9e-16]}, "kT = 3 eV": {"value": 3.1e-15, "with_the_methods'_highest_and_lowest_ionisation_energies": [2.8e-15, 3.1e-15]}, "kT = 5 eV": {"value": 1.9e-14, "with_the_methods'_highest_and_lowest_ionisation_energies": [1.8e-14, 1.9e-14]}, "kT = 10 eV": {"value": 1.1e-13, "with_the_methods'_highest_and_lowest_ionisation_energies": [1.1e-13, 1.1e-13]}}, "on_G₀W₀'s_levels": {"G₀W₀_levels_[binding_eV,kinetic_eV,electrons,make-up]": [[7.4, 90.4, 2, "34% N 2p, 32% O 2p"], [7.6, 152.9, 1, "67% Co 3d"], [8.2, 160.1, 3, "69% Co 3d"], [8.5, 165.7, 1, "67% Co 3d"], [8.8, 168.3, 1, "63% Co 3d, 22% O 2p"], [9.3, 182.2, 2, "80% Co 3d"], [11.2, 59.2, 1, "58% O 2p, 20% H 1s"], [11.2, 83.2, 1, "44% O 2p, 20% Co 3d"], [12.7, 31.0, 2, "50% C 2p, 48% H 1s"], [12.9, 42.2, 2, "70% C 2p"], [13.3, 37.1, 2, "76% C 2p"], [13.4, 47.4, 1, "50% C 2p, 31% O 2p"], [13.5, 57.5, 1, "42% C 2p, 34% O 2p"], [13.9, 57.9, 2, "50% O 2p, 40% N 2p"], [14.5, 58.7, 1, "33% C 2s, 30% C 2p"], [14.8, 37.0, 2, "52% C 2p, 29% H 1s"], [14.8, 83.8, 1, "27% Co 3d, 22% O 2p"], [15.2, 42.6, 1, "47% C 2p, 22% O 2p"], [15.2, 70.9, 1, "38% O 2p"], [15.3, 38.1, 1, "48% C 2p, 22% O 2p"], [15.5, 55.8, 4, "50% O 2p"], [15.8, 55.6, 7, "63% O 2p, 28% C 2p"], [15.9, 62.4, 1, "39% O 2p"], [16.3, 40.2, 2, "45% C 2p, 24% O 2p"], [16.4, 66.5, 1, "43% O 2p"], [17.7, 33.2, 3, "52% C 2p, 22% O 2p"], [17.8, 36.0, 1, "44% C 2p, 26% O 2p"], [18.8, 70.3, 3, "51% O 2p, 20% C 2s"], [19.0, 65.1, 1, "45% O 2p, 24% C 2s"], [19.9, 72.4, 1, "36% N 2s, 20% O 2s"], [20.4, 39.8, 2, "30% C 2p, 29% C 2s"], [20.8, 41.3, 2, "31% C 2s, 28% C 2p"], [21.6, 74.6, 1, "40% N 2s, 22% O 2s"], [24.5, 41.3, 2, "53% C 2s, 21% H 1s"], [25.5, 41.6, 2, "54% C 2s"], [32.8, 65.9, 2, "57% O 2s"], [33.8, 75.1, 1, "48% O 2s, 26% N 2s"], [34.8, 78.4, 5, "56% O 2s"], [67.1, 113.8, 3, "99% Co 3p", "DFT's"], [69.6, 114.9, 3, "99% Co 3p", "DFT's"], [105.2, 60.0, 1, "97% Co 3s", "DFT's"], [107.6, 60.4, 1, "97% Co 3s", "DFT's"], [281.5, 435.5, 12, "99% C 1s", "DFT's"], [394.4, 601.4, 2, "100% N 1s", "DFT's"], [524.7, 793.8, 8, "100% O 1s", "DFT's"]], "BEB_cross_section_Å²": {"8 eV": 0.0872, "10 eV": 0.681, "12 eV": 1.41, "15 eV": 3.02, "20 eV": 7.63, "30 eV": 15.5, "50 eV": 23.0, "70 eV": 25.4, "100 eV": 25.8, "200 eV": 22.1, "500 eV": 13.9, "1000 eV": 8.7}, "its_peak": {"eV": 90, "Å²": 25.9}, "BEB_rate_coefficient_for_Maxwellian_electrons_m³_per_s": {"kT = 2 eV": 8.3e-16, "kT = 3 eV": 5.2e-15, "kT = 5 eV": 3e-14, "kT = 10 eV": 1.6e-13}, "agreement": "Its first level, at 7.39 eV, is 4% above ωB97M-V's vertical ionisation energy without its spin–orbit shift. Its peak is 25% above that on Hartree–Fock's levels, and its rate at kT = 3 eV is 69% above theirs."}, "in_ωB97M-V": {"dipole_moment_D": 5.62, "mean_polarisability_Å³": 18.8}, "atoms_in_ωB97X-D3(BJ)_Å": "Co 0.000 0.000 0.000; C -1.500 -0.868 -0.611; O -2.418 -1.470 -0.922; C 1.368 -0.703 -1.020; O 2.222 -1.198 -1.592; N 0.205 0.203 1.693; O 0.321 0.295 2.860; C -1.035 4.071 -1.203; C -0.798 3.470 -2.610; C -0.614 1.971 -2.347; O -0.211 1.886 -0.976; C -1.000 2.856 -0.272; H -1.993 4.607 -1.127; H -0.236 4.779 -0.943; H 0.103 3.898 -3.071; H -1.639 3.653 -3.295; H 0.168 1.493 -2.952; H -1.559 1.414 -2.481; H -2.009 2.439 -0.100; H -0.518 3.030 0.699", "notes_on_the_results": {"doubts": ["In ωB97M-V, Co(CO)2(NO)(thf) is a mixture of spins (⟨S²⟩ is 1.19, against 0.00 for a pure singlet), and no energy is corrected for that.", "In ωB97M-V, Co(CO)2(NO)(thf)⁺ at the neutral's structure is a mixture of spins (⟨S²⟩ is 1.49, against 0.75 for a pure doublet), and no energy is corrected for that.", "In B2GP-PLYP-D3(BJ), Co(CO)2(NO)(thf)⁺ at the neutral's structure slid away from the electronic state that it started in."]}, "run_times": ["ωB97X-D3(BJ) relaxations of a neutral species, with its vibrations, and its single points in four functionals and with spin–orbit coupling, and its ions at that structure, its Hartree–Fock orbitals and its dipole in small fields, in PySCF (20 atoms): 2,628 s on 16 vCPUs (Intel Xeon).", "ωB97X-D3(BJ) single points of a neutral and its cation, with the neutral's Hartree–Fock orbitals and G0W0 levels, in PySCF (20 atoms): 1,886 s on 16 vCPUs (Intel Xeon)."]}